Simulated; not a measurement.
{"formula": "KHfS2F", "space_group": "P2_1/m", "property": "point defect", "of": {"defect": "Nb on Hf's site"}, "method": {"name": "r²SCAN supercell at one k-point, searched from several starting structures in PBEsol, relaxed in VASP, given its energies by single points in our DFT code, corrected for its size, and set against HSE06's band edges", "program": "VASP 6.6.1 for the supercells' structures, with our DFT code for their energies, our DFT code for the band edges and the permittivity, and pydefect 0.10.1 for the correction", "known_error": "Twenty donors' levels were 0.15 eV from measured ones on average, but the seven deeper than 0.1 eV were 0.4 off and the worst 1.4; formation energies were 0.5 eV off for Schottky and Frenkel pairs, nearly all in halides, and a like calculation of neutral oxygen vacancies was 0.8 eV off. All those tests but the oxygen vacancies' had VASP's energies for the supercells, and not our DFT code's. The cells weren't relaxed again in our DFT code, which would usually change the energies only slightly. A capture's relaxation and emission peak are more sensitive to that."}, "notes": ["Charges from +1 to −1 were calculated, in a supercell of 50 atoms whose images lie 10.3 Å apart. There, at one mean-value k-point, away from Γ, VASP relaxed eleven defect structures with PBEsol, and then, with r²SCAN, the best at each charge that the defect held. A relaxation stops, often at its first step in the second functional, once it is predicted to gain under 4 meV more in the first or 8 meV in the second, and that gain is counted. One that runs out of steps may have up to 50 meV left. The size correction (after Kumagai and Oba) uses a static permittivity of 6 to 27 by axis.", "Where Nb has a partly filled d or f shell, its levels are less sure, since r²SCAN misplaces such a shell.", "Each charge's spin was chosen at a k-point that splits degenerate levels, and in PBEsol unless another came close there, so a higher one may be the true one. Only the nearest neighbours are listed, so longer bonds may be left out. HSE06 often makes so wide a gap too narrow, by a few tenths of an eV or, in the widest, by over 2 eV, so levels may lie further from one edge or both than is given, and one just inside the true gap may be missed. The edges' error also passes into the formation energies of charged states, and of those with a shallow or localised carrier.", "The remaining notes are on the crystal's structure and ground state.", "The gap in r²SCAN is typically 20 to 30% too narrow, by our tests."], "caution": "Some of these results are doubtful; see the notes after them.", "structure": {"cell": {"a": 7.565, "b": 3.702, "c": 8.61, "beta": 107.87}, "sites": [["K", "2e", 0.203, 0.25, 0.3039], ["Hf", "2e", 0.3259, 0.25, 0.8231], ["S", "2e", 0.657, 0.25, 0.3662], ["S", "2e", 0.6822, 0.25, 0.9657], ["F", "2e", 0.0506, 0.25, 0.7591]], "relaxed_in": "r²SCAN", "starting_structure": "a guess, made by putting other elements into another crystal's structure, and relaxing or resizing it with learned potentials"}, "values": {"host_band_gap_eV": 2.75, "stable_charges": [1, 0, -1], "transition_levels": [{"charges": "+1/0", "above_valence_band_eV": 1.65, "below_conduction_band_eV": 1.1}, {"charges": "0/-1", "above_valence_band_eV": 2.47, "below_conduction_band_eV": 0.28}], "formation_energy_with_fermi_level_at_valence_band_top_eV": {"+1": -0.79, "0": 0.86, "-1": 3.33}, "formation_energy_with_fermi_level_in_mid_gap_eV": 0.59, "growth_for_these_energies": {"favours_the_defect": "most", "chemical_potentials_from_elements_at_0_K_eV": {"Nb": -3.62, "Hf": -5.43}, "in_equilibrium_with": ["solid KHfF₅ (structure by analogy)", "solid K₂HfS₂F₂ from our own calculations", "solid KNb₂S₄ (structure by analogy)", "solid KNbS₅ (structure by analogy)"]}, "unpaired_electrons": {"+1": 0, "0": 1, "-1": 2}, "capture_of_a_carrier": {"charge_before": 0, "captures": "hole", "zero_phonon_line_eV": 1.65, "relaxation_energy_eV": 0.64, "mean_phonon_energy_meV": 34, "huang_rhys_factor": 18.6, "classical_barrier_to_nonradiative_capture_eV": 0.4, "emission_peak_if_radiative_eV": 1.01, "emission_width_at_300_K_eV": 0.46}}, "ground_state": {"method": "r²SCAN", "program": "our DFT code", "energy_above_hull_meV_per_atom": 0, "magnetic_order": "none"}, "notes_on_the_results": {"notes": ["Aligned by the mean electrostatic potential, HSE06's valence-band top lies 0.34 eV below r²SCAN's, and its conduction-band bottom 0.20 eV above r²SCAN's, whose gap is 2.21 eV with the supercell's settings. These values leave out spin–orbit coupling, which hardly changes the ground state's gap. Unless it is said below, a deep level stays put while those edges move, so its depth changes by that edge's shift.", "The formation energies and levels are from single points in our DFT code with r²SCAN, at the same k-point, on the structures that VASP relaxed: the perfect cell's and the defect's at charges of +1, 0 and −1. The elements' energies are our DFT code's too, as the chemical potentials are. The structures, the spins, the orbitals that decide which states count and the relaxation that follows a capture are VASP's. So are r²SCAN's own gap and band edges above, and the energy by which the perfect crystal traps a carrier, which therefore compares only roughly with the energies here.", "At a charge of +1, it has 1 F at 2.00 Å and 5 S at 2.35 to 2.62 Å, where Hf had 1 F at 1.98 Å and 5 S at 2.50 to 2.61 Å. At a charge of 0, with one unpaired electron and 84% of the atoms' spin on one Nb, it has 1 F at 2.00 Å and 5 S at 2.47 to 2.63 Å, where Hf had 1 F at 1.98 Å and 5 S at 2.50 to 2.61 Å. At a charge of −1, with two unpaired electrons and 85% of the atoms' spin on one Nb, it has 1 F at 2.05 Å and 5 S at 2.49 to 2.65 Å, where Hf had 1 F at 1.98 Å and 5 S at 2.50 to 2.61 Å.", "At a charge of 0 the defect can capture a hole from the valence-band top, which frees 1.65 eV. The atoms then move, by 3.0 amu^½ Å in mass-weighted distance, and give 0.64 eV to phonons, so the emission peaks at 1.01 eV. Of that relaxation, 0.29 eV is the correction for the cell's size, mostly for the ions' polarisation beyond it. The motion and its forces are only those within the cell. By the forces that set off that motion, the phonons' mean energy is 34 meV, and so the Huang–Rhys factor is 19. That makes the band 0.35 eV wide at half its height in the cold, and 0.46 eV at 300 K. The two states' parabolas cross 0.40 eV up, which is the classical barrier to capture without light. Any error in HSE06's gap passes into these energies. Stiff modes rule the phonons' mean energy, so the Huang–Rhys factor is a lower bound. This isn't the light of a transition within Nb's own d or f shells, which wasn't calculated. The hole is taken from its band's edge, though by this method it first traps itself in this crystal, by 0.26 eV, which would lower the zero-phonon line by as much. In our tests in GaN, this method's emission peaks were 0.15 to 0.9 eV too low.", "F₂ is taken as no richer than at 1000 K and 1 bar, and all else is at 0 K. With the Fermi level less than 0.79 eV above the valence-band top its energy is below zero, so it would form until it had pushed the Fermi level back."]}, "run_times": {"this_property": ["Our DFT code, r²SCAN single point (10 atoms, 36 k-points): 15 s on 4 vCPUs (Intel Xeon).", "Our DFT code, HSE06 single point with band energies (10 atoms, 48 k-points, bands at 2 k-points): 1.9 min on 16 vCPUs (Intel Xeon).", "Our DFT code, r²SCAN single point with band energies (10 atoms, 80 k-points, bands at 4 k-points): 20 s on 4 vCPUs (Intel Xeon).", "Our DFT code, r²SCAN DFPT Γ-point phonons, permittivity and Born charges with their ground state (10 atoms, 72 k-points, further k-points of its own for the field's response): 42 s on 16 vCPUs (AMD EPYC).", "pydefect, finite-size charge corrections, 13 runs: 2 s each on 4 vCPUs (Intel Xeon), summing to 26 s.", "Our DFT code, r²SCAN single point, 4 runs (50 atoms, 1 k-point): from 24 s to 82 s (spin-polarised, charged cell) on 4 vCPUs (Intel Xeon), summing to 3.1 min.", "Its runs, timed or not, include those on the perfect crystal, and any on an element, but not those behind its hull of competing phases."]}}